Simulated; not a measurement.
{"formula": "Ba2Cu2FeF12", "space_group": "P-1", "property": "effective masses", "method": {"name": "r²SCAN+U without spin–orbit coupling or phonons, as the bare bands' conductivity masses, averaged over each edge's carriers at 300 K", "program": "The DFT code and BoltzTraP2 26.3.1"}, "notes": ["A carrier's mass is the harmonic mean over directions.", "The distance to the next band is the least at one k-point, among the states within 0.1 eV of the edge.", "The moments are held in their order, which a real crystal may have lost at 300 K. Another order, even of nearly the same energy, can halve or double a heavy mass.", "Values are capped at 50 mₑ. A heavier mass is only rough, and the interpolation's noise can make it far too light.", "These masses can depend strongly on the U, and with the same U two codes differed by a quarter in one of our tests. Real carriers in such a crystal may hop as small polarons, which are left out.", "The remaining notes are on the crystal's structure and ground state.", "r²SCAN+U can choose the wrong magnetic order, or give one to a crystal that really has none."], "caution": "Some of these results are doubtful; see the notes after them.", "values": {"electron_mass_mₑ": 16, "electron_masses_by_direction_mₑ": {"at 14° from a": 7.7, "at 18° from [01−1]": 19, "at 6° from [1−1−1]": "over 50"}, "electron_density_of_states_mass_mₑ": 9.7, "effective_density_of_conduction_states_at_300_K_per_cm3": 7.6e+20, "distance_to_the_next_conduction_band_of_its_spin_eV": 0.75, "hole_mass_mₑ": 5.9, "hole_masses_by_direction_mₑ": {"at 17° from [11−1]": 3.2, "at 4° from [1−11]": 5.2, "at 6° from [1−1−1]": "over 50"}, "hole_density_of_states_mass_mₑ": 5.2, "effective_density_of_valence_states_at_300_K_per_cm3": 3e+20, "distance_to_the_next_valence_band_of_its_spin_eV": 1.21}, "structure": {"cell": {"a": 5.317, "b": 6.872, "c": 7.36, "alpha": 64.7, "beta": 70.19, "gamma": 73.86}, "sites": [["Ba", "2i", 0.2078, 0.295, 0.2664], ["Cu", "2i", 0.4408, 0.7247, 0.3353], ["Fe", "1a", 0, 0, 0], ["F", "2i", 0.0411, 0.7149, 0.0035], ["F", "2i", 0.0953, 0.888, 0.2657], ["F", "2i", 0.2559, 0.4672, 0.5424], ["F", "2i", 0.3275, 0.8448, 0.5395], ["F", "2i", 0.3777, 0.0201, 0.8479], ["F", "2i", 0.4769, 0.3998, 0.8615]], "relaxed_in": "r²SCAN+U (U = 2.5 eV on Fe)", "starting_structure": "a guess, made by putting other elements into another crystal's structure, and relaxing or resizing it with learned potentials"}, "ground_state": {"method": "r²SCAN+U", "program": "dft", "energy_above_hull_meV_per_atom": 0, "magnetic_order": "antiferromagnetic", "kind_of_order_is_decided_in_this_method": false}, "notes_on_the_results": {"notes": ["Electrons: 7.66 mₑ at 14° from a, 19.0 at 18° from [01−1] and over 100000 at 6° from [1−1−1], with a harmonic mean of 16.4. Their density-of-states mass, with all bands and valleys, is 9.70 mₑ. At the edge's own wavevector, the next band of its spin lies 0.91 eV higher. Among the states within 0.1 eV of the edge, that vertical distance falls to about 0.75 eV.", "Holes: 3.19 mₑ at 17° from [11−1], 5.19 at 4° from [1−11] and over 100000 at 6° from [1−1−1], with a harmonic mean of 5.92. Their density-of-states mass, with all bands and valleys, is 5.21 mₑ. At the edge's own wavevector, the next band of its spin lies 1.35 eV lower. Among the states within 0.1 eV of the edge, that vertical distance falls to about 1.21 eV.", "The gap of these bands, 0.14 eV, is well under HSE06's, 0.69, but HSE06 can overstate the gaps of such compounds, so either may be the nearer.", "The real crystal may be a metal, without these band edges.", "The magnetic cell is twice as large as the crystal's primitive cell. That folds the bands, so the next band can be the same one, brought from another wavevector.", "The remaining notes are on the crystal's structure and ground state.", "The magnetic order is undecided, since the lowest states are too close to rank with confidence.", "The crystal has moments on Cu, which has no U, and in our tests on such compounds so narrow a gap in r²SCAN+U was typically a seventh of HSE06's."], "on_the_method": {"known_error": "We have no test on magnets or on bands as narrow as its electrons' and holes', whose masses depend strongly on the functional and the U, and whose real carriers often hop as small polarons."}}, "run_times": {"this_property": ["r²SCAN+U single point with band energies, 4 runs (34 atoms, 105 k-points, spin-polarised): from 64 s (bands at 61 k-points) to 2.5 min (bands at 320 k-points) on 16 vCPUs (AMD EPYC), summing to 6.8 min.", "BoltzTraP2, band interpolation and Boltzmann transport (34 atoms, 4 bands, 248 irreducible k-points): 2 s on 4 vCPUs (AMD EPYC).", "Together these used 1.8 vCPU-hours."]}}